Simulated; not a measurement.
{"formula": "Fe5CoGe6", "space_group": "P2/m", "property": "relaxed structure and formation energy", "method": {"name": "r²SCAN", "program": "dft", "known_error": "On magnetic metals in our tests, it missed measured formation enthalpies by 0.08 eV per atom and volumes by 2% on average. Its competing phases and elements may have used one too. Put on one zero, their energies agreed within 0.13 meV per atom in nine of ten, but about one magnetic run in fifty ended in another state."}, "notes": ["A learned potential took the relaxation's first steps, and DFT finished it. No distortion of lower symmetry was looked for, except any that an order of spins or orbitals brings, so the crystal may be unstable against one.", "The hull is built from a list of measured and predicted phases of these elements, in the same method. Most of those were relaxed by a learned potential and then loosely by DFT, which in a few left the potential's cell as it was.", "In our tests the cohesive energies of 22 transition metals missed by 0.4 eV per atom on average, and a compound carries its elements' errors in proportion.", "The states at the Fermi level are averaged over about 0.1 eV.", "A label such as Fe1 counts that element's sites, in the structure's order.", "The formation energy is relative to ferromagnetic bcc Fe, ferromagnetic fcc Co (lower in r²SCAN than its usual form) and diamond Ge.", "Our list of phases has no other structure of this formula, so none was compared.", "r²SCAN puts the magnetic metals Cr, Fe and Co too low in energy beside many of their compounds, so one that has been made can seem unstable, most of all where that element is among its competing phases. In our tests, the formation energies of CoSb, Co₂P, Zr₂Co, HfCo₂, FeGe, FeSi and Cr₃Si lay about 0.1 to 0.2 eV per atom above measured ones, but those of Pt's alloys with Cr or Fe (CrPt₃, FePt, FePt₃ and Fe₃Pt) lay about as far below.", "r²SCAN can give a metal moments that are too large, or that the real one lacks, and can choose the wrong order."], "structure": {"cell": {"a": 5.025, "b": 4.044, "c": 8.543, "beta": 90.81}, "sites": [["Fe", "1a", 0, 0, 0], ["Fe", "1c", 0, 0, 0.5], ["Fe", "1d", 0.5, 0, 0], ["Fe", "2m", 0.2358, 0, 0.7513], ["Co", "1g", 0.5, 0, 0.5], ["Ge", "2m", 0.2597, 0, 0.2565], ["Ge", "2n", 0.2494, 0.5, 0.9143], ["Ge", "2n", 0.2529, 0.5, 0.5795]], "relaxed_in": "r²SCAN", "before_relaxation": {"source": "a calculated one, made by putting other elements into a structure from the Materials Project or the Crystallography Open Database and relaxing it with the learned potential PET-OMat", "space_group": "P2/m", "cell": {"a": 5.004, "b": 3.991, "c": 8.577, "beta": 90.8}, "sites": [["Fe", "1a", 0, 0, 0], ["Fe", "1c", 0, 0, 0.5], ["Fe", "1d", 0.5, 0, 0], ["Fe", "2m", 0.2422, 0, 0.7515], ["Co", "1g", 0.5, 0, 0.5], ["Ge", "2m", 0.2549, 0, 0.2537], ["Ge", "2n", 0.2489, 0.5, 0.9161], ["Ge", "2n", 0.2512, 0.5, 0.581]]}}, "values": {"formation_energy_eV_per_atom": 0.005, "energy_above_hull_meV_per_atom": 77, "cohesive_energy_eV_per_atom": 4.27, "band_gap_eV": 0.0, "states_at_fermi_level_per_eV_per_atom": 0.46, "unenhanced_sommerfeld_coefficient_mJ_per_K2_per_mol_of_atoms": 1.08, "density_g_per_cm3": 7.4, "volume_Å3_per_atom": 14.46, "magnetic_order": "antiferromagnetic", "kind_of_order_is_decided_in_this_method": true, "net_moment_μB_per_formula_unit": 0.0, "dimensions_of_bonding": 3, "is_polar": false, "nearest_neighbours_Å": {"Co–Ge": 2.39, "Fe–Fe": 2.44, "Fe–Ge": 2.46}, "neighbours": {"Fe1 and Fe3": "4 Fe at 2.45 to 2.51 Å and 6 Ge at 2.49 to 2.53 Å", "Fe2": "2 Fe at 2.44 Å, 6 Ge (2 at 2.47 and 4 at 2.48 Å) and 2 Co at 2.51 Å", "Fe4": "3 Fe (1 at 2.44, 1 at 2.45 and 1 at 2.49 Å), 6 Ge at 2.46 to 2.54 Å and 1 Co at 2.54 Å", "Co": "6 Ge (2 at 2.39 and 4 at 2.47 Å) and 4 Fe (2 at 2.51 and 2 at 2.54 Å)", "Ge1": "1 Co at 2.39 Å and 5 Fe at 2.47 to 2.54 Å", "Ge2": "6 Fe (2 at 2.46 and 4 at 2.49 Å) and 3 Ge (1 at 2.86, 1 at 2.90 and 1 at 2.92 Å)", "Ge3": "2 Co at 2.47 Å, 4 Fe (2 at 2.48 and 2 at 2.50 Å) and 3 Ge (1 at 2.85, 1 at 2.86 and 1 at 2.87 Å)"}, "lowest_mixture_of_other_formulas": [{"formula": "Fe3Ge", "space_group": "Pm-3m", "share_of_atoms": 0.5, "formation_energy_eV_per_atom": -0.075, "structure_is_from": "the Materials Project"}, {"formula": "Ge", "share_of_atoms": 0.333}, {"formula": "Co2FeGe", "space_group": "Fm-3m", "share_of_atoms": 0.167, "formation_energy_eV_per_atom": -0.205, "structure_is_from": "the Materials Project"}], "energy_above_that_mixture_meV_per_atom": 77}, "run_times": {"relaxation_and_ground_state": ["The learned potential PET-OMat, first guess at the structure, which DFT may not use (12 atoms): 9 s on 4 vCPUs (AMD EPYC).", "r²SCAN single point, 2 runs (12 atoms): 19 s (252 k-points, light settings) and 22 s (60 k-points, spin-polarised) on 4 vCPUs (AMD EPYC).", "r²SCAN single point, 41 runs (spin-polarised): from 9 s to 50 s (both of those: 12 atoms, 252 k-points, light settings) on 16 vCPUs, summing to 13 min.", "r²SCAN relaxation, 7 runs (spin-polarised): from 33 s (12 atoms, 252 k-points, 7 steps) to 81 s (24 atoms, 128 k-points, 6 steps) on 16 vCPUs (AMD EPYC), summing to 5.9 min.", "r²SCAN single point, 18 runs (spin-polarised, light settings): from 2.7 min (12 atoms, 252 k-points) to 7.4 min (24 atoms, 128 k-points) on 16 vCPUs, summing to 78 min.", "r²SCAN single point (24 atoms, 128 k-points, spin-polarised, light settings): 4.2 min on 32 vCPUs (AMD EPYC).", "r²SCAN single point, with its SCF unconverged (24 atoms, 128 k-points, spin-polarised, light settings): 8.5 min on 16 vCPUs (AMD EPYC).", "r²SCAN single point with band energies (24 atoms, 240 k-points, bands at 203 k-points, spin-polarised): 1.8 min on 16 vCPUs (AMD EPYC).", "Together these used 31 vCPU-hours."]}}